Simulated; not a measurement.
{"property": "how strain changes a point defect's energies", "host": "C11b MoSi2", "formula": "MoSi2", "defect": "Ge on a site of Si", "symbol": "Ge_Si", "method": "Plane-wave PAW DFT, in a supercell of 108 sites with 6×6×4 k-points, Methfessel–Paxton smearing of 0.2 eV and the defect's own symmetry, at 0 K and without vibrations, dispersion or spin–orbit coupling. It started on that site and was rattled and relaxed, and no other site was searched. PBEsol relaxed the atoms to 0.005 eV/Å without strain, and to 0.01 at each strain of the series. r²SCAN and RPBE each moved the atoms again, without strain. Each method has its own lattice and elastic constants, and its cutoff's middle is 390 eV in PBEsol, 450 eV in r²SCAN and 390 eV in RPBE. Each relaxed cell was searched for lower electronic states of that symmetry. A strained one starts from the unstrained structure and magnetic order, so another form may come lower under strain. Dipoles come from the stress less the perfect supercell's, averaged over the defect's own symmetry.", "known_error": "On about 4×4×4 k-points the main method (PBEsol, or RPBE in Fe, Co and Ni) missed 63 measured volumes of solutes and vacancies in elemental metals by just over 25% of their mean size on average, with every clear sign right, which narrowly fails a mark that was set beforehand. It was worst in iron and for both vacancies that were checked, whose contractions came out about twice the measured ones. No compound was checked. The series' departures from straight lines depend on the k-mesh, and are unsure.", "definitions": "Strain and stress are positive in tension. The conventional cell's a lies along x and its b in the plane of x and y, and tensors are listed as xx, yy, zz, yz, xz and xy. The elastic dipole is minus the formation energy's slope in the strain, with the atoms' chemical potentials fixed. The relaxation volume is that energy's slope in the pressure, where 1 Å³ is 6.24 meV/GPa. It's the crystal's change of volume at a fixed number of sites. An atom's listed neighbours are only its nearest, and may leave out bonds that are over about a tenth longer. Under biaxial strain the crystal is a film on the named plane with a free face, and under uniaxial stress a bar along the named direction with free sides, both by linear elasticity.", "notes": ["In this host the slopes under biaxial strain or uniaxial stress may depend on the k-mesh. In three of eight repeats on a finer k-mesh in non-cubic metals, a single defect's slope under biaxial strain or uniaxial stress moved by 12 to 17%, while its volume held."], "host_crystal": {"space_group": "I4/mmm", "a_b_c_Å": {"PBEsol": [3.19, 3.19, 7.82], "r²SCAN": [3.202, 3.202, 7.818], "RPBE": [3.231, 3.231, 7.904]}, "volume_per_atom_Å3": {"PBEsol": 13.27, "r²SCAN": 13.36, "RPBE": 13.75}, "bulk_modulus_GPa": {"PBEsol": 219, "r²SCAN": 218, "RPBE": 198}, "elastic_constants_in_PBEsol_GPa": {"C11": 416, "C12": 121, "C13": 95, "C33": 523, "C44": 206, "C66": 201}}, "structure_in_PBEsol": {"point_group_within_0.04_Å": "4mm", "in_words": "One Ge has 5 Si at 2.61 to 2.64 Å and 5 Mo at 2.62 to 2.63 Å, and lies on a site of Si, which in the perfect crystal has 10 neighbours at a mean 2.61 Å.", "nearest_atoms_Å": ["Ge 0.00 0.00 0.00", "Si 0.00 0.00 2.61", "Mo 0.00 0.00 -2.63", "Mo -1.61 1.61 1.31", "Mo 1.61 -1.61 1.31", "Mo 1.61 1.61 1.31", "Mo -1.61 -1.61 1.31", "Si 1.61 -1.61 -1.33", "Si -1.61 1.61 -1.33", "Si -1.61 -1.61 -1.33", "Si 1.61 1.61 -1.33"]}, "Bader_charges_and_volumes_in_PBEsol": "Ge -0.16 e and 13.6 Å³; the perfect host's Mo +0.04 e and 14.7 Å³; the perfect host's Si -0.02 e and 12.6 Å³", "elastic_dipole_eV": {"PBEsol": [2.9, 2.9, 3.7, 0.0, 0.0, 0.0], "r²SCAN": [3.1, 3.1, 3.9, 0.0, 0.0, 0.0], "RPBE": [3.1, 3.1, 4.0, 0.0, 0.0, 0.0]}, "relaxation_volume_Å3": {"PBEsol": 2.3, "r²SCAN": 2.5, "RPBE": 2.7}, "slopes_of_the_formation_energy": {"meV_per_%_of_biaxial_strain": {"(0 0 1)": {"PBEsol": -45, "r²SCAN": -49, "RPBE": -49}}, "meV_per_%_of_strain_under_uniaxial_stress": {"[1 0 0]": {"PBEsol": -17, "r²SCAN": -19, "RPBE": -18}}}, "agreement_of_the_methods": "Each of the defect's volumes and slopes has 3 methods. Of the 3 that aren't close to zero, they agree on every sign, and their range is a median 11% of the largest size.", "series_in_PBEsol": {"hydrostatic_pressure": {"volume_change_%": [-1.5, 0.0, 1.5], "pressure_GPa": [3.39, 0.0, -3.16], "defect": {"change_in_formation_energy_meV": [48, 0, -46], "mean_distance_from_Ge_to_its_5_nearest_Si_Å": [2.622, 2.636, 2.65]}}, "biaxial_strain_on_(0 0 1)": {"strain_%": [-2.0, -1.0, 0.0, 1.0, 2.0], "stress_GPa": [-10.84, -5.22, 0.0, 4.82, 9.27], "volume_change_per_unit_strain": 1.64, "defect": {"change_in_formation_energy_meV": [96, 46, 0, -44, -86], "mean_distance_from_Ge_to_its_5_nearest_Si_Å": [2.61, 2.623, 2.636, 2.649, 2.662]}}, "uniaxial_stress_along_[1 0 0]": {"strain_%": [-1.0, 0.0, 1.0], "stress_GPa": [-3.78, 0.0, 3.65], "volume_change_per_unit_strain": 0.61, "defect": {"change_in_formation_energy_meV": [17, 0, -16], "mean_distance_from_Ge_to_its_5_nearest_Si_Å": [2.631, 2.636, 2.641]}}}, "run_times": ["PBEsol relaxation, in the DFT code (108 atoms): 12 s on 32 vCPUs (AMD EPYC).", "PBEsol relaxation and search for lower states of the perfect supercell, in the DFT code (108 atoms): 67 s on 32 vCPUs (AMD EPYC).", "PBEsol relaxation and search for lower states, in the DFT code (108 atoms): 156 s on 32 vCPUs (AMD EPYC).", "PBEsol relaxations and searches for lower states under strain of the perfect supercell, in the DFT code, 3 runs (108 atoms): 133 to 243 s each on 32 vCPUs (AMD EPYC).", "PBEsol relaxations and searches for lower states under strain, in the DFT code, 3 runs (108 atoms): 269 to 552 s each on 32 vCPUs (AMD EPYC).", "r²SCAN relaxation and search for lower states of the perfect supercell, in the DFT code (108 atoms): 162 s on 32 vCPUs (AMD EPYC).", "r²SCAN relaxation and search for lower states, in the DFT code (108 atoms): 270 s on 32 vCPUs (AMD EPYC).", "RPBE relaxation and search for lower states of the perfect supercell, in the DFT code (108 atoms): 75 s on 32 vCPUs (AMD EPYC).", "RPBE relaxation and search for lower states, in the DFT code (108 atoms): 116 s on 32 vCPUs (AMD EPYC)."]}